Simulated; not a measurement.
{"formula": "Ni2PtSi", "space_group": "Fmmm", "property": "plasma frequency and Fermi velocity", "method": {"name": "r²SCAN", "program": "The DFT code and BoltzTraP2 26.3.1", "known_error": "In our tests on 28 metals, its plasma frequencies missed the measured ones by 13% in the median and were mostly too high, most of all in the magnets Fe and FeSn, at 1.7 and 2.6 times the measured."}, "notes": ["BoltzTraP2 interpolated the bands from 2471 irreducible k-points. The sums over the Fermi surface are at 300 K, without spin–orbit coupling. The plasma frequency is Drude's, unscreened. All electrons are taken to have one mean free path λ, which isn't calculated. Correlations that make electrons heavier are left out."], "values": {"plasma_frequency_eV": 1.76, "rms_fermi_velocity_1e5_m_per_s": 2.22, "resistivity_times_mean_free_path_1e-16_ohm_m2": 38.3, "lowest_plasma_frequency_eV": 1.53, "highest_plasma_frequency_eV": 1.86, "resistivity_times_mean_free_path_along_best_axis_1e-16_ohm_m2": 32.4, "resistivity_times_mean_free_path_along_worst_axis_1e-16_ohm_m2": 49.5}, "structure": {"cell": {"a": 7.024, "b": 7.336, "c": 7.393}, "sites": [["Ni", "8f", 0.25, 0.25, 0.25], ["Ni", "8i", 0, 0, 0.2127], ["Pt", "8g", 0.2918, 0, 0], ["Si", "8h", 0, 0.2316, 0]], "relaxed_in": "r²SCAN", "starting_structure": "a calculated one from the Alexandria database"}, "ground_state": {"method": "r²SCAN", "program": "dft", "energy_above_hull_meV_per_atom": 51, "magnetic_order": "none"}, "notes_on_the_results": {"notes": ["The plasma frequency is 1.86 eV along a, 1.86 along c and 1.53 along b, with a root mean square of 1.76. On their own k-mesh, these sums have 0.29 states per eV and atom at the Fermi level.", "The resistivity times λ is 32.4 × 10⁻¹⁶ Ω m² along c, 36.6 along a and 49.5 along b, with a harmonic mean of 38.3."]}, "run_times": {"this_property": ["r²SCAN single point with band energies (8 atoms, 8×8×8 k-mesh, bands at 125 k-points): 12 s on 4 vCPUs (AMD EPYC).", "r²SCAN single point with band energies, 7 runs (8 atoms, 8×8×8 k-mesh): from 9 s (bands at 343 k-points) to 19 s (bands at 1,235 k-points) on 16 vCPUs, summing to 1.7 min.", "BoltzTraP2, band interpolation and Boltzmann transport, 4 runs (8 atoms, 5 bands): from 4 s (125 irreducible k-points) to 36 s (2,471 irreducible k-points) on 4 vCPUs (Intel Xeon), summing to 50 s.", "Together these used 31 vCPU-minutes."]}}